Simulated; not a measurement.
{"formula": "Mo2O4(P2O7)", "space_group": "Pnma", "property": "lattice thermal conductivity", "of": {"temperature_K": 600}, "method": {"name": "the phonons' Boltzmann equation by relaxation times, with three-phonon and isotope scattering, and wave-like tunnelling between branches, on forces from r²SCAN", "program": "The DFT code and phono3py 4.13, with our own scripts for the force constants", "known_error": "In our tests near 300 K, some in PBEsol, crystals that were too anharmonic for this method or had imaginary modes came out at 0.3 to 4 times the measured value."}, "notes": ["An element's sites are numbered in the order in which the structure lists them.", "Wavevectors q are in the reciprocal axes of the conventional cell.", "The remaining notes are on the crystal's structure and ground state.", "A real form can lie above another if it is made at high pressure or temperature. DFT can also misrank two forms, as r²SCAN puts rutile above anatase, and hcp Co above bcc.", "In a wide-gap oxide of Ti, V, Nb, Ta, Mo or W, the gap in r²SCAN is typically 0 to 15% below the measured edge of absorption, by our tests."], "caution": "Some of these results are doubtful; see the notes after them.", "values": {"conductivity_W_per_m_K": null}, "structure": {"cell": {"a": 12.681, "b": 6.315, "c": 10.621}, "sites": [["Mo", "4c", -0.0005, 0.25, 0.2231], ["Mo", "4c", 0.2498, 0.25, 0.4778], ["P", "4c", 0.0306, 0.25, 0.6883], ["P", "4c", 0.3436, 0.25, 0.9861], ["O", "4c", 0.046, 0.25, 0.0758], ["O", "4c", 0.107, 0.25, 0.5806], ["O", "4c", 0.112, 0.25, 0.3145], ["O", "4c", 0.3299, 0.25, 0.6019], ["O", "4c", 0.3363, 0.25, 0.3516], ["O", "4c", 0.4101, 0.25, 0.1006], ["O", "4c", 0.414, 0.25, 0.8633], ["O", "8d", 0.037, 0.0547, 0.7719], ["O", "8d", 0.2265, 0.5558, 0.4703]], "relaxed_in": "r²SCAN", "starting_structure": "a measured one from the Crystallography Open Database"}, "ground_state": {"method": "r²SCAN", "program": "dft", "energy_above_hull_meV_per_atom": 17, "magnetic_order": "none"}, "notes_on_the_results": {"notes": ["The conductivity isn't settled, since the fitted force constants give imaginary phonons, among them one of 11i cm⁻¹ at q = (1/3, 0, 0) (in the Brillouin zone of Pnma), with 75% of its kinetic energy on O (21% on O9 and 17% on O7) and 20% on Mo (11% on Mo1), so the crystal may be unstable at 0 K in this method, though the error from the fit or the k-points can be as large in a soft mode.", "With the imaginary modes simply left out, phono3py gives 1.0 W/(m K) at 600 K, as a mean over directions, with principal values from 0.69 to 1.6. That is by relaxation times and tunnelling, and without four-phonon scattering. It may be far off, and counts as no value. In our test in DFT, five real crystals with modes of up to 110i cm⁻¹ came out at 0.3 to 1.9 times their measured conductivities.", "Its harmonic spectrum, by frozen waves, leaves it unsettled whether any mode is imaginary. The lowest came out at 8i cm⁻¹ at q = (0, 0, 1/4).", "The remaining notes are on the crystal's structure and ground state.", "The crystal lies 17 meV per atom above another structure of this formula, one built by analogy with a form of W₂P₂O₁₁, in space group Pnma too but with its atoms arranged differently."]}, "run_times": {"this_property": ["Drawing of randomly displaced supercells: 5 s on 4 vCPUs (Intel Xeon).", "r²SCAN single point, 40 runs: from 10 s (180 atoms, 1 k-point) to 56 s (300 atoms, 2 k-points) on 16 vCPUs, summing to 20 min.", "r²SCAN DFPT permittivity and Born charges with their ground state (60 atoms, 12 k-points, further k-points of its own for the field's response): 41 s on 16 vCPUs (AMD EPYC).", "phono3py, harmonic phonons, after a fit of force constants to given forces (60 atoms, 63 q-points): 6.9 min on 16 vCPUs (AMD EPYC).", "phono3py, phonon Boltzmann transport by relaxation times with three-phonon scattering, after a fit of force constants to given forces (60 atoms, 63 q-points): 10 min on 16 vCPUs (AMD EPYC).", "Together these used 10 vCPU-hours."]}}